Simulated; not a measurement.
{"formula": "Ba5Bi3O", "space_group": "I4/mcm", "property": "electric field gradients and quadrupole couplings", "method": {"name": "r²SCAN+rVV10", "program": "dft", "known_error": "In our tests on 74 crystals, none a known magnet or with a U, 83 quadrupole couplings lay typically 10% from the measured ones, but small ones can be far off, and in four salts with nearly degenerate d orbitals Fe's Mössbauer splittings were mostly 1.6 to 3 times too large."}, "notes": ["The gradients are for atoms at rest. Vzz is the tensor's principal value of largest size. A coupling is the size of eQVzz/h, for the isotope's tabulated quadrupole moment Q (Stone, IAEA, INDC(NDS)-0833, 2021, and for Bi arXiv:2503.19488). A site's number counts its element's sites in the structure's order. The gradients are calculated with harder PAW data than usual, which can change the gradients at elements other than Bi by about a tenth.", "Spin–orbit coupling is left out, which can move the gradients at and beside Bi. In our tests it moved some heavy elements' by next to nothing, and Bi's in Bi₂Se₃ by over half.", "The gradients are those of the magnetic state, whose order, uneven filling of the orbitals or slight distortion can give a site a gradient or an asymmetry that the structure's symmetry forbids. Where it makes a site's atoms differ, the largest is given. An NQR line leaves out the hyperfine field of that order, which would split it.", "The remaining notes are on the crystal's structure and ground state.", "The ground state's band edges weren't searched for again with spin–orbit coupling, so its gap with that may be too wide. The ground state's two gaps alone don't show whether spin–orbit coupling has inverted the bands.", "Without spin–orbit coupling, the gap in r²SCAN+rVV10 of a compound of Pb, Bi or Po can be far wider than the real one, as it is in PbTe and Bi₂Te₃.", "With spin–orbit coupling a gap in r²SCAN+rVV10 is usually too narrow, unless the bands are inverted, so it needn't be nearer the real one than the gap without.", "r²SCAN+rVV10 can choose the wrong magnetic order, or give one to a crystal that really has none."], "structure": {"cell": {"a": 9.3, "c": 15.952}, "sites": [["Ba", "4c", 0, 0, 0], ["Ba", "16l", 0.1508, 0.6508, 0.1538], ["Bi", "4a", 0, 0, 0.25], ["Bi", "8h", 0.3625, 0.8625, 0], ["O", "4b", 0, 0.5, 0.25]], "relaxed_in": "r²SCAN+rVV10", "starting_structure": "a calculated one from the Alexandria database"}, "values": {"sites": {"Ba1": {"Vzz_1e21_V_per_m2": 8.11, "asymmetry": 0.03, "isotope": "137Ba", "quadrupole_coupling_size_MHz": 46.3, "highest_NQR_line_MHz": 23.1}, "Ba2": {"Vzz_1e21_V_per_m2": -14.4, "asymmetry": 0.39, "isotope": "137Ba", "quadrupole_coupling_size_MHz": 82.0, "highest_NQR_line_MHz": 42.0}, "Bi1": {"Vzz_1e21_V_per_m2": 4.53, "asymmetry": 0.0, "Vzz_axis": "along c (towards a neighbouring Ba)", "isotope": "209Bi", "quadrupole_coupling_size_MHz": 46.2, "highest_NQR_line_MHz": 7.7}, "Bi2": {"Vzz_1e21_V_per_m2": 62.7, "asymmetry": 0.07, "Vzz_axis": "at right angles to c (towards a neighbouring Bi)", "isotope": "209Bi", "quadrupole_coupling_size_MHz": 640, "highest_NQR_line_MHz": 107}, "O": {"Vzz_1e21_V_per_m2": -0.37, "asymmetry": 0.06, "isotope": "17O", "quadrupole_coupling_size_MHz": 0.229, "highest_NQR_line_MHz": 0.069}}}, "ground_state": {"method": "r²SCAN+rVV10", "program": "dft", "energy_above_hull_meV_per_atom": 4, "magnetic_order": "antiferromagnetic"}, "notes_on_the_results": {"notes": ["By Löwdin's projections, Bi1's p orbital along the axis of Vzz holds 1.33 electrons, and the two across it 1.33 each on average; Bi2's p orbital along the axis of Vzz holds 1.07 electrons, and the two across it 1.36 each on average. These counts move charge from anions to cations, so they compare only between sites with like neighbours, and to about 0.03 electron. In our tests such counts followed large changes of a gradient, but not always those of about 10%."]}, "run_times": {"this_property": ["r²SCAN+rVV10 single point with electric field gradients (36 atoms, 64 k-points, spin-polarised, 800 eV cutoff): 7.6 min on 32 vCPUs (AMD EPYC).", "r²SCAN+rVV10 single point (36 atoms, 64 k-points, spin-polarised): 3.0 min on 16 vCPUs (AMD EPYC).", "Together these used 4.9 vCPU-hours."]}}